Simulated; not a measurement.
{"defect": "a vacancy of O", "place": "0.3 Å into the amorphous SiO₂ from interface 1, strained Si₀.₇₅Ge₀.₂₅(110) under SiO₂", "stack": "SiO₂ on strained Si₀.₇₅Ge₀.₂₅(110)", "series": ["the vacancy at site 161 in a stack of SiO₂ on Si(110), and in stacks of the same bonding, by the channel's share of Ge", "the O vacancy in a stack of SiO₂ on strained Si₀.₇₅Ge₀.₂₅(110), by its depth at interface 1, strained Si₀.₇₅Ge₀.₂₅(110) under SiO₂"], "model": "The clean cell has 231 atoms and is 10.9 × 11.5 Å in the plane. It repeats 19 Å of Si₀.₇₅Ge₀.₂₅ and 12 Å of amorphous SiO₂, with no vacuum. In the plane the Si₀.₇₅Ge₀.₂₅ has r²SCAN's lattice constant of Si (a = 5.444 Å). The alloy has its share of Ge in each plane, at random, but its atoms that bond to the film's anions are all Si, and so are those that bear H. Its band edges are those of a 16-atom cell, which in r²SCAN lay within 0.06 eV (about 10% of the gap) of the mean of six random 64-atom ones. The film is one small, fully bonded network of about 2.3 g/cm³, which stands in for the glass. The channel's atoms with one, two and three bonds to O number 10, 1 and 0 at interface 1, and 10, 0 and 0 at interface 2. The cell has the bonds of a model of SiO₂ on Si(110). That is one of 48 networks that were annealed by switching bonds under a model of springs, with six H atoms on chosen sorts of site. The learned potential PET-MAD relaxed the lowest, and r²SCAN chose among eight for a low energy, a clean gap, a small field in the channel and a usual density. The cell was aged until 47 anneals and pushes with PET-MAD proposed nothing that r²SCAN put 0.01 eV lower. r²SCAN then relaxed its atoms and its period. A real interface has many local structures, and this is only one.", "method": "Plane-wave PAW DFT in our DFT code, with waves that fade out about a cutoff of 510 eV and end at 561, the one k-point (¼, ¼, ¼) and 0.01 eV of Gaussian smearing. The meta-GGA r²SCAN and the screened hybrid HSE06 each relaxed all the atoms, at a fixed lattice. The learned potential PET-MAD, which knows no charge, relaxed 46 starts near this site and proposed 12 forms. Rough neutral single points, and then the relaxed states' orbitals, suggested which charges could be stable with the Fermi level between about -1.6 and 2.5 eV on HSE06's scale below. No charge past ±4 was tried, nor past ±2 in a cell that differs from the clean one only by an O atom or an added H. r²SCAN relaxed the likeliest forms, and some that were built by rule, with the charge +2, +1, 0, −1 or −2. In each charge that it held, it also relaxed any new form among the lowest two that another learned potential found from those forms and 32 or more distortions. That search had two rounds, whose starts and forms are counted together, repeats included. The second had more and other distortions, and handed up to twice as many forms to r²SCAN. In the end each charge's Gaussian was moved across the layers from the defect's centre, by its fitted dipole over that charge and by 4 Å at most. The dipole was fitted again there, and that correction is the one used unless it gave a lower energy. The forms were then ranked again. HSE06 relaxed the lowest of them and further starts, with the charge +1, 0, −1 or −2. Each charge's lowest state was then solved again, in every functional, with a free spin and a search for lower electronic states. A charge counts only if it stays at the defect. Its periodic images are removed by this study's own solution of Komsa and Pasquarello's model, with a Gaussian charge and a fitted dipole between layers of calculated permittivity, lined up at the far atoms. As a check, HSE06 relaxed each state again in a cell of twice the area, without that search. A layer's band edges are calculated apart, in the same functional on a k-mesh, and lined up by the potential at its inner atoms. They are the bulk material's, and lack a thin layer's confinement, though a monolayer's are those of the lone sheet. A crystal's have r²SCAN's shift from spin–orbit coupling, which nothing else has, and a glass's lie in the tails of its bands. No energy has vibrations or temperature.", "known_errors": "Against 10 measured levels of dangling bonds at Si and SiC under SiO₂, HSE06 was 0.58 eV off on average (28% of the gap). That failed our check, as it did no better between like cases than predicting no change. On Si its +1/0 levels were on average 0.31 eV too low (28%), and its 0/−1 levels 0.13 eV too high (12%). On SiC those of a C adatom over a second-layer C, which may not be the measured centre, were 2.01 eV too high (62%). Against 46 measured levels of main-group defects in bulk crystals, placed in the middle of such stacks' channels, HSE06 gave a value for 43, and was 0.13 eV off on average (7% of the gap). That missed our marks, but beat predicting no change between like cases. Against 24 measured levels of transition metals placed likewise, HSE06 was 0.18 eV off on average (13% of the gap). That passed our check. Against 9 measured levels in insulators, which are less surely assigned, HSE06 gave a value for 7, and was 0.54 eV off on average (8% of the insulator's calculated gap), mostly too low. That missed our marks, but beat predicting no change between like cases. Against 36 measured valence offsets at insulators, HSE06 was 0.73 eV off on average (36% of their size), mostly too low. That missed our marks, but beat predicting no change between like cases. HSE06's isotropic hyperfine couplings were a median of 22% from 9 measured ones. That missed our marks, but beat predicting no change between like cases. A 4×4 k-mesh moved r²SCAN's formation energies of seven defects by up to 0.03 eV (about 1%) in a stack on Si that is 12 Å wide, and a Si vacancy's by 0.18 eV (about 5%) in one of 11 Å. The search for forms had one round unless the method says two, and it can miss a lower one, above all in a glass. After one round, a harder search put some charge over 0.1 eV lower in r²SCAN in 18 of 70 random defects, by 0.55 eV on average (19% of those formation energies) and up to 1.3. After two, a third round did so in 8 of 50 others, by 0.47 eV on average (23% of those formation energies) and up to 1.0. A state with fewer than two unpaired electrons had our DFT code's light search for lower electronic states, and its standard one lowered none of 180 such states. In 139 defects, VASP's r²SCAN levels on the same structures differed by 0.02 eV on average (0.8% of the first layer's HSE06 gap).", "notes": ["In HSE06 these atoms have left their sites in the clean stack, by up to 2.3 Å: in charge −1 and −2, O205. The energies and levels of such a charge include that rearrangement.", "The defect may have further levels in its own layer's wider gap, since a charge whose orbital lies in the bands of Si₀.₇₅Ge₀.₂₅ can't be kept on it here.", "At a level outside the gap of Si₀.₇₅Ge₀.₂₅, one of the two charges would in time give its carrier to those bands. It stays at the defect here, since this thin cell's gap is wider or its own atoms hold it."], "conventions": "Edges, levels and orbitals count from each functional's own valence edge of Si₀.₇₅Ge₀.₂₅, where that layer comes nearest to the defect. A formation energy has the Fermi level there, and exchanges atoms with O₂ molecules. Atoms keep their numbers in the clean stack. The near atoms' places count from the defect's centre, with z across the layers. Each is at its periodic image nearest that, so a bond may cross the cell's edge. An IAO charge is an atom's charge in our DFT code's intrinsic atomic orbitals. A distortion includes any shift of whole layers against each other, which so small a cell can exaggerate.", "the_site_in_the_clean_stack_in_HSE06": {"atoms": [{"atom": "O161", "bonds_angstrom": ["Si 1.621", "Si 1.648"], "bond_angles_degrees": [136.3], "iao_charge": -0.9}], "distances_between_its_neighbours_angstrom": [3.03]}, "band_edges_eV": {"HSE06": {"Si₀.₇₅Ge₀.₂₅": {"valence": 0.0, "conduction": 0.9}, "amorphous SiO₂": {"valence": -3.81, "conduction": 3.66}}, "HISS": {"Si₀.₇₅Ge₀.₂₅": {"valence": 0.0, "conduction": 1.16}, "amorphous SiO₂": {"valence": -4.31, "conduction": 4.23}}, "TASK": {"Si₀.₇₅Ge₀.₂₅": {"valence": 0.0, "conduction": 0.82}, "amorphous SiO₂": {"valence": -3.56, "conduction": 4.94}}, "r²SCAN": {"Si₀.₇₅Ge₀.₂₅": {"valence": 0.0, "conduction": 0.55}, "amorphous SiO₂": {"valence": -3.2, "conduction": 3.16}}, "G₀W₀ from HSE06, in the bulk crystal, on HSE06's scale, with no like correction to the defect's levels": {"known_error": "G₀W₀'s edges aren't shown to be better than the hybrids'. It has no vertex terms or vibrations, its gap of Si is 1.41 eV, or 26% over the 1.12 measured at room temperature, and a start from r²SCAN made seven crystals' gaps 6 to 15% narrower.", "Si₀.₇₅Ge₀.₂₅": {"valence": -0.55, "conduction": 0.61}}}, "lowest held charges as the Fermi level rises through the gap of Si₀.₇₅Ge₀.₂₅": {"HSE06": ["0"], "HISS": ["0"], "TASK": ["0"], "r²SCAN": ["0"]}, "charge_transition_levels": [{"charges": "0/−1", "eV": {"HSE06": 2.67, "HISS": 2.9, "TASK": 2.76, "r²SCAN": 2.26}, "against Si₀.₇₅Ge₀.₂₅": {"over the conduction edge": ["HSE06", "HISS", "TASK", "r²SCAN"]}, "in_HSE06": {"both_charges_can_be_the_lowest": false, "mass_weighted_distortion_angstrom_root_u": 15.8, "note": "The two charges differ in their bonds, so the distortion and any relaxation energy include that rebonding, which may have a barrier.", "from the edges of Si₀.₇₅Ge₀.₂₅, eV": {"over_valence": 2.67, "under_conduction": -1.77}, "from the edges of amorphous SiO₂, eV": {"over_valence": 6.48, "under_conduction": 0.99}, "at the fixed atoms of charge −1": {"vertical_level_eV": -0.13, "relaxation_energy_eV": 2.8}, "eV in a cell of twice the area": 2.73}}, {"charges": "0/−2", "eV": {"HSE06": 1.8, "HISS": 2.09, "TASK": 1.78, "r²SCAN": 1.47}, "against Si₀.₇₅Ge₀.₂₅": {"over the conduction edge": ["HSE06", "HISS", "TASK", "r²SCAN"]}, "in_HSE06": {"both_charges_can_be_the_lowest": true, "mass_weighted_distortion_angstrom_root_u": 15.8, "note": "The two charges differ in their bonds, so the distortion and any relaxation energy include that rebonding, which may have a barrier.", "from the edges of Si₀.₇₅Ge₀.₂₅, eV": {"over_valence": 1.8, "under_conduction": -0.9}, "from the edges of amorphous SiO₂, eV": {"over_valence": 5.61, "under_conduction": 1.86}, "eV in a cell of twice the area": 1.86}}, {"charges": "−1/−2", "eV": {"HSE06": 0.93, "HISS": 1.28, "TASK": 0.8, "r²SCAN": 0.68}, "against Si₀.₇₅Ge₀.₂₅": {"over the conduction edge": ["HSE06", "HISS", "r²SCAN"], "in the gap": ["TASK"]}, "in_HSE06": {"both_charges_can_be_the_lowest": false, "mass_weighted_distortion_angstrom_root_u": 3.0, "from the edges of Si₀.₇₅Ge₀.₂₅, eV": {"over_valence": 0.93, "under_conduction": -0.03}, "from the edges of amorphous SiO₂, eV": {"over_valence": 4.74, "under_conduction": 2.73}, "at the fixed atoms of charge −2": {"vertical_level_eV": 0.55, "relaxation_energy_eV": 0.38}, "eV in a cell of twice the area": 0.99}}], "U = E(q+1) + E(q−1) − 2E(q), in eV, by q": {"0": {"r²SCAN": 4.35}, "−1": {"HSE06": -1.74, "HISS": -1.63, "TASK": -1.96, "r²SCAN": -1.57}}, "charge_states": [{"charge": "0", "formation_energy_eV": {"HSE06": 4.42, "HISS": 4.81, "r²SCAN": 4.58}, "in_HSE06": {"net_spin_moment_mu_B": 0, "atoms": [{"atom": "Si137", "bonds_angstrom": {"O166": 1.614, "O179": 1.63, "O205": 1.64, "Si112": 2.425}, "bond_angles_degrees": [104.2, 105.7, 107.0, 112.6, 112.8, 113.6], "iao_charge": 1.47, "iao_charge_in_the_clean_stack": 1.81}, {"atom": "Si112", "bonds_angstrom": {"Si119": 2.347, "Si137": 2.425, "Ge101": 2.43, "Si109": 2.436}, "bond_angles_degrees": [88.0, 101.8, 102.9, 108.0, 108.8, 144.1], "iao_charge": -0.17, "iao_charge_in_the_clean_stack": 0.53}], "distances_across_the_defect_angstrom": {"Si137–Si112": 2.43}, "new_bonds_angstrom": {"Si112–Si137": 2.43}, "largest_move_of_a_host_atom_angstrom": {"within 5 Å": 0.47, "beyond": 0.17}, "included_correction_for_periodic_images_eV": 0.0, "near_atoms_angstrom": {"Si137": [-0.42, 1.2, 0.35], "Si112": [0.9, -0.28, -1.04], "O166": [-0.04, 1.1, 1.91], "O179": [-2.03, 1.09, 0.09], "O205": [-0.02, 2.74, -0.06], "Ge101": [-0.46, -0.49, -3.05], "Si119": [2.42, 1.48, -1.34], "O177": [-0.55, -2.4, 2.1], "Si109": [2.15, -2.37, -1.07], "O170": [-2.21, -2.57, 0.14], "Si120": [-3.11, 1.31, -1.15], "Si117": [0.88, 3.24, -1.37], "O186": [3.29, 1.64, 0.07], "Si155": [-1.22, -3.44, 1.06], "Si159": [0.16, 1.76, 3.37], "Si98": [-1.92, 1.39, -3.17], "O197": [3.07, -2.64, 0.27]}}, "change of HSE06's formation energy in a cell of twice the area, eV": 0.01, "higher_forms_without_the_electronic_search": {"r²SCAN": [{"eV_higher": 2.28, "net_spin_moment_mu_B": 0, "new_bonds_angstrom": {"Si137–O175": 1.96}}]}}, {"charge": "−1", "formation_energy_eV": {"HSE06": 7.09, "HISS": 7.72, "r²SCAN": 6.84}, "in_HSE06": {"net_spin_moment_mu_B": 1, "atoms": [{"atom": "Si137", "bonds_angstrom": {"O205": 1.585, "O166": 1.637, "O179": 1.645, "Si117": 2.369}, "bond_angles_degrees": [107.0, 107.1, 108.0, 108.0, 112.0, 114.4], "iao_charge": 1.47, "iao_charge_in_the_clean_stack": 1.81}, {"atom": "Si112", "bonds_angstrom": {"Si109": 2.333, "Si119": 2.345, "Ge101": 2.394}, "bond_angles_degrees": [107.8, 109.7, 115.6], "iao_charge": -0.05, "iao_charge_in_the_clean_stack": 0.53}, {"atom": "Si117", "bonds_angstrom": {"Si119": 2.347, "Si113": 2.357, "Si137": 2.369, "Ge106": 2.37}, "bond_angles_degrees": [103.5, 105.4, 105.5, 105.8, 113.6, 123.3], "iao_charge": -0.14, "iao_charge_in_the_clean_stack": 0.55}, {"atom": "O205", "bonds_angstrom": {"Si137": 1.585, "Si142": 1.692}, "bond_angles_degrees": [166.3], "iao_charge": -0.91, "iao_charge_in_the_clean_stack": -0.91}], "distances_across_the_defect_angstrom": {"Si137–Si112": 4.04}, "new_bonds_angstrom": {"Si117–Si137": 2.37, "Si142–O205": 1.69}, "broken_bonds_angstrom": {"Si117–O205": 3.31}, "largest_move_of_a_host_atom_angstrom": {"within 5 Å": 2.28, "beyond": 0.9}, "hirshfeld_spins": {"Si112": 0.57}, "hyperfine_couplings_MHz": [{"atom": "Si112", "isotope": "Si-29", "isotropic": -283.5, "principal_values": [-422.2, -215.4, -212.9]}, {"atom": "Si97", "isotope": "Si-29", "isotropic": -32.2, "principal_values": [-41.6, -28.1, -27.0]}, {"atom": "Si100", "isotope": "Si-29", "isotropic": -24.2, "principal_values": [-34.0, -20.0, -18.6]}, {"atom": "Ge89", "isotope": "Ge-73", "isotropic": -16.2, "principal_values": [-20.7, -14.1, -13.8]}], "localised_orbitals": [{"eV": -0.07, "spin": "up", "filling": 1.0, "share_on_the_near_atoms": 0.44, "largest_shares": {"Si112": 0.27, "Ge89": 0.05, "Si100": 0.04, "Si109": 0.04}}, {"eV": 1.32, "spin": "down", "filling": 0.0, "share_on_the_near_atoms": 0.51, "largest_shares": {"Si112": 0.33}}], "included_correction_for_periodic_images_eV": 0.07, "near_atoms_angstrom": {"Si112": [0.95, -0.55, -1.17], "O179": [-1.89, 1.5, -0.05], "O166": [0.02, 1.91, 1.73], "Si137": [-0.85, 2.63, 0.54], "Si119": [2.21, 1.43, -1.17], "Ge101": [-0.53, -0.55, -3.06], "O177": [-0.55, -2.47, 2.01], "Si117": [0.67, 3.2, -1.19], "O186": [3.17, 1.59, 0.16], "Si109": [2.18, -2.53, -1.23], "Si120": [-3.11, 1.42, -1.17], "O170": [-2.35, -2.86, 0.24], "Si159": [0.21, 2.02, 3.33], "Si98": [-1.96, 1.35, -3.19], "Si155": [-1.19, -3.64, 1.08], "O197": [2.99, -2.71, 0.19], "O205": [-1.7, 3.88, 1.02], "Ge106": [-0.62, 3.31, -3.17], "Si113": [1.97, 5.17, -1.17], "Si142": [-2.35, 5.21, 1.84]}}, "change of HSE06's formation energy in a cell of twice the area, eV": 0.07, "higher_forms_without_the_electronic_search": {"r²SCAN": [{"eV_higher": 0.41, "net_spin_moment_mu_B": 1}, {"eV_higher": 0.44, "net_spin_moment_mu_B": 1}]}}, {"charge": "−2", "formation_energy_eV": {"HSE06": 8.02, "HISS": 8.99, "r²SCAN": 7.52}, "in_HSE06": {"net_spin_moment_mu_B": 0, "atoms": [{"atom": "Si137", "bonds_angstrom": {"O205": 1.587, "O179": 1.642, "O166": 1.642, "Si117": 2.366}, "bond_angles_degrees": [107.3, 107.6, 108.0, 109.9, 112.0, 112.0], "iao_charge": 1.46, "iao_charge_in_the_clean_stack": 1.81}, {"atom": "Si112", "bonds_angstrom": {"Si109": 2.354, "Si119": 2.367, "Ge101": 2.422}, "bond_angles_degrees": [98.3, 99.6, 104.0], "iao_charge": -0.27, "iao_charge_in_the_clean_stack": 0.53}, {"atom": "Si117", "bonds_angstrom": {"Si119": 2.364, "Si113": 2.364, "Si137": 2.366, "Ge106": 2.368}, "bond_angles_degrees": [102.5, 104.4, 104.7, 110.1, 114.3, 121.1], "iao_charge": -0.15, "iao_charge_in_the_clean_stack": 0.55}, {"atom": "O205", "bonds_angstrom": {"Si137": 1.587, "Si142": 1.681}, "bond_angles_degrees": [170.9], "iao_charge": -0.92, "iao_charge_in_the_clean_stack": -0.91}], "distances_across_the_defect_angstrom": {"Si137–Si112": 3.82}, "new_bonds_angstrom": {"Si117–Si137": 2.37, "Si142–O205": 1.68}, "broken_bonds_angstrom": {"Si117–O205": 3.31}, "largest_move_of_a_host_atom_angstrom": {"within 5 Å": 2.24, "beyond": 0.88}, "localised_orbitals": [{"eV": 0.65, "spin": "both", "filling": 1.0, "share_on_the_near_atoms": 0.65, "largest_shares": {"Si112": 0.41, "Si109": 0.07}}], "included_correction_for_periodic_images_eV": 0.2, "near_atoms_angstrom": {"Si112": [0.74, -0.56, -0.83], "O179": [-1.95, 1.58, -0.02], "O166": [0.02, 1.92, 1.73], "Si119": [2.16, 1.3, -1.16], "Si137": [-0.82, 2.65, 0.52], "Ge101": [-0.44, -0.55, -2.95], "O177": [-0.55, -2.49, 2.03], "Si109": [2.13, -2.42, -1.22], "Si117": [0.71, 3.16, -1.21], "O186": [3.16, 1.56, 0.15], "Si120": [-3.1, 1.44, -1.19], "O170": [-2.36, -2.88, 0.24], "Si159": [0.2, 2.03, 3.32], "Si98": [-1.92, 1.32, -3.19], "Si155": [-1.19, -3.65, 1.07], "O197": [2.98, -2.69, 0.17], "O205": [-1.59, 3.95, 1.04], "Ge106": [-0.63, 3.3, -3.17], "Si113": [1.95, 5.17, -1.2], "Si142": [-2.35, 5.22, 1.83]}}, "change of HSE06's formation energy in a cell of twice the area, eV": 0.13, "higher_forms_without_the_electronic_search": {"r²SCAN": [{"eV_higher": 1.28, "net_spin_moment_mu_B": 0}]}}], "to_add_to_HSE06's_formation_energies_eV": {"with O from amorphous SiO₂ that is in equilibrium with the element Si": -4.29}, "HSE06's levels beyond that range, without the electronic search, eV": {"+1/0": -1.99}, "charges_tried_and_not_held": {"r²SCAN": {"+2": "a hole lay in the stack's own filled states, wholly or in part"}}, "agreement_of_the_functionals": {"formation_energies_of_one_sign": "3 of 3"}, "run_times": ["r²SCAN relaxation in our DFT code, 26 runs (230 to 231 atoms): 51 to 853 s each on 16 vCPUs (AMD EPYC, AMD EPYC 9755, AMD EPYC 9R45, Intel Xeon, Intel Xeon 6975P-C).", "search of the defect's forms with the learned potential PET-MAD, 2 runs (230 atoms): 179 to 357 s each on 16 vCPUs (AMD EPYC, Intel Xeon).", "r²SCAN single point with a search for lower states in our DFT code, 7 runs (230 to 231 atoms): 155 to 488 s each on 16 vCPUs (AMD EPYC, Intel Xeon).", "r²SCAN rough single points on the proposed forms in our DFT code, 4 runs (230 atoms): 49 to 102 s each on 16 vCPUs (AMD EPYC, Intel Xeon).", "relaxations with a learned potential, and not DFT, 10 runs (230 atoms): 5 to 13 s each on one shared H100.", "HSE06 relaxation in our DFT code, 5 runs (230 to 231 atoms): 279 to 897 s each on 16 vCPUs (AMD EPYC, Intel Xeon, Intel Xeon 6975P-C).", "HSE06 single point with a search for lower states in our DFT code (231 atoms): 31 s on one H200.", "HSE06 single point with a search for lower states in our DFT code, 5 runs (230 atoms): 624 to 1,579 s each on 32 vCPUs (AMD EPYC, AMD EPYC 9755, Intel Xeon).", "HISS single point with a search for lower states in our DFT code, 2 runs (230 atoms): 47 to 48 s each on one H100.", "HISS single point with a search for lower states in our DFT code (231 atoms): 48 s on one H200.", "HISS single point with a search for lower states in our DFT code (230 atoms): 907 s on 32 vCPUs (Intel Xeon).", "TASK single point with a search for lower states in our DFT code, 4 runs (230 to 231 atoms): 124 to 332 s each on 16 vCPUs (AMD EPYC, AMD EPYC 9755).", "HSE06 single point with a search for lower states in our DFT code (230 atoms): 74 s on one H100.", "HSE06 relaxation in our DFT code (462 atoms): 39 s on one H200.", "HSE06 relaxation in our DFT code, 3 runs (461 atoms): 39 to 147 s each on one H100."]}